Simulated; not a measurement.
{"formula": "Tl3VSb3Se8", "space_group": "R-3m", "property": "relaxed structure and formation energy", "method": {"name": "r²SCAN+rVV10", "program": "our DFT code"}, "notes": ["A learned potential took the relaxation's first steps, and DFT finished it. No distortion of lower symmetry was looked for, except any that an order of spins or orbitals brings, so the crystal may be unstable against one.", "The values with spin–orbit coupling rest on a further run, with no atom moved and the spins started along c. All the others leave it out. In our tests on six compounds, our DFT code and VASP differed by 0.01 eV per atom on average in the coupling's effect on the formation energy.", "The hull is built from a list of measured and predicted phases of these elements, in the same method. Most of those were relaxed by a learned potential and then loosely by DFT, which in a few left the potential's cell as it was.", "In our tests the cohesive energies of 22 transition metals missed by 0.4 eV per atom on average, and a compound carries its elements' errors in proportion.", "Without spin–orbit coupling, which lowers free atoms of Tl, Pb, Bi and Po, the cohesive energy is too high.", "The states at the Fermi level are averaged over about 0.1 eV.", "A label such as Se1 counts that element's sites, in the structure's order.", "Our list of phases has no other structure of this formula, so none was compared.", "Without a U, r²SCAN+rVV10 can turn an insulating sulfide or selenide with moments into a metal, as r²SCAN did GaV₄S₈ in our tests, though most such metals had no gap in HSE06 either.", "r²SCAN+rVV10 can give a metal moments that are too large, or that the real one lacks, and can choose the wrong order."], "structure": {"cell": {"a": 8.029, "c": 22.662}, "sites": [["Tl", "9d", 0.5, 0, 0.5], ["V", "3a", 0, 0, 0], ["Sb", "9e", 0.5, 0, 0], ["Se", "6c", 0, 0, 0.2611], ["Se", "18h", 0.1543, 0.8457, 0.0655]], "relaxed_in": "r²SCAN+rVV10", "before_relaxation": {"source": "a calculated one from the Alexandria database", "space_group": "R-3m", "cell": {"a": 8.138, "c": 23.177}, "sites": [["Tl", "9d", 0.5, 0, 0.5], ["V", "3a", 0, 0, 0], ["Sb", "9e", 0.5, 0, 0], ["Se", "6c", 0, 0, 0.262], ["Se", "18h", 0.151, 0.849, 0.0633]]}}, "values": {"formation_energy_eV_per_atom": -0.455, "energy_above_hull_meV_per_atom": 28, "cohesive_energy_eV_per_atom": 3.25, "band_gap_eV": 0.0, "states_at_fermi_level_per_eV_per_atom": 0.21, "unenhanced_sommerfeld_coefficient_mJ_per_K2_per_mol_of_atoms": 0.5, "density_g_per_cm3": 6.54, "volume_Å3_per_atom": 28.12, "magnetic_order": "antiferromagnetic", "kind_of_order_is_decided_in_this_method": true, "net_moment_μB_per_formula_unit": 0.0, "formation_energy_with_spin_orbit_eV_per_atom": -0.425, "band_gap_with_spin_orbit_eV": 0.0, "states_at_fermi_level_with_spin_orbit_per_eV_per_atom": 0.23, "dimensions_of_bonding": 3, "is_polar": false, "nearest_neighbours_Å": {"V–Se": 2.61, "Sb–Se": 2.83, "Tl–Se": 3.15}, "neighbours": {"Tl": "6 Se (2 at 3.15 and 4 at 3.20 Å) [TlSe₆ octahedron, angles 71 to 109°]", "V": "6 Se at 2.61 Å [VSe₆ octahedron]", "Sb": "6 Se (4 at 2.83 and 2 at 2.84 Å) [SbSe₆ octahedron, angles 81 to 99°]", "Se1": "3 Sb at 2.84 Å and 3 Tl at 3.15 Å", "Se2": "1 V at 2.61 Å, 2 Sb at 2.83 Å and 2 Tl at 3.20 Å"}, "lowest_mixture_of_other_formulas": [{"formula": "TlSbSe2", "space_group": "P2_1/m", "share_of_atoms": 0.8, "formation_energy_eV_per_atom": -0.389, "structure_is_from": "the Materials Project"}, {"formula": "V5Se8", "space_group": "C2/m", "share_of_atoms": 0.149, "formation_energy_eV_per_atom": -0.987, "structure_is_from": "the Materials Project"}, {"formula": "V2Se9", "space_group": "C2/c", "share_of_atoms": 0.051, "formation_energy_eV_per_atom": -0.471, "structure_is_from": "the Materials Project"}], "energy_above_that_mixture_meV_per_atom": 28}, "notes_on_the_results": {"notes": ["Through its 6 Se, Tl shares edges with 4 Tl, 2 V and 4 Sb, and corners with 6 Sb. Through its 6 Se, V shares edges with 6 Tl and 6 Sb. Through its 6 Se, Sb shares edges with 4 Tl, 2 V and 4 Sb, and corners with 6 Tl.", "The formation energy is relative to hcp Tl, bcc V, rhombohedral Sb and trigonal Se."], "on_the_method": {"known_error": "On compounds with a large volume per atom in our tests, it missed measured formation enthalpies by 0.06 eV per atom and volumes by 1.7% on average. Its competing phases and elements may have used any of our builds. Put on one zero, their energies agreed within 0.13 meV per atom in nine of ten, but about one magnetic run in fifty ended in another state."}}, "run_times": {"relaxation_and_ground_state": ["The learned potential PET-OMat, first guess at the structure, which DFT may not use (15 atoms): 8 s on 4 vCPUs (AMD EPYC).", "Our DFT code, r²SCAN+rVV10 single point, 2 runs (15 atoms): 25 s (25 k-points, spin-polarised) and 32 s (100 k-points, light settings) on 4 vCPUs (Intel Xeon).", "Our DFT code, r²SCAN+rVV10 single point, 11 runs (spin-polarised, light settings): from 7 s (15 atoms, 100 k-points) to 69 s (30 atoms, 32 k-points) on 16 vCPUs (Intel Xeon), summing to 4.7 min.", "Our DFT code, r²SCAN+rVV10 relaxation, 3 runs (spin-polarised): from 26 s (15 atoms, 6×6×6 k-mesh, 2 steps) to 59 s (30 atoms, 108 k-points, 4 steps) on 16 vCPUs (Intel Xeon), summing to 2.0 min.", "Our DFT code, r²SCAN+rVV10 relaxation (30 atoms, 108 k-points, spin-polarised, 5 steps): 36 min on 32 vCPUs (Intel Xeon).", "Our DFT code, r²SCAN+rVV10 single point (30 atoms, 108 k-points, spin-polarised): 6.7 min on 32 vCPUs (Intel Xeon).", "Our DFT code, r²SCAN+rVV10 single point with band energies (30 atoms, 108 k-points, bands at 35 k-points, spin-polarised): 88 s on 16 vCPUs (Intel Xeon).", "Our DFT code, r²SCAN+rVV10 single point with density of states (30 atoms, 32 k-points, 256-point k-mesh for the density of states, spin-polarised): 48 s on 16 vCPUs (Intel Xeon).", "Our DFT code, r²SCAN+rVV10+SOC single point with density of states (30 atoms, 32 k-points, 256-point k-mesh for the density of states): 3.2 min on 16 vCPUs (Intel Xeon).", "Together these used 26 vCPU-hours."]}}